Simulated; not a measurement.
{"what": "The passage of one Zr atom through monolayer h-BN with a four-atom hole (one N and its three neighbours) whose 6 rim atoms each carry one H.", "series": ["Metals through monolayer h-BN with a four-atom hole (one N and its three neighbours) whose 6 rim atoms each carry one H (the metal changes)", "Zr through openings in monolayer h-BN (the opening changes)"], "method": "Plane-wave PAW DFT in our DFT code, with a smooth cutoff about 510 eV, Gaussian smearing of 0.01 eV, a dipole correction and a search for lower electronic states at each minimum and top. Structures, and every value that names no other method, are from r²SCAN+rVV10 on Γ alone, at its own lattice constant. The values of HSE06+rVV10, rev-vdW-DF2, RPBE are single points at those structures, and not their own minima or saddles. HSE06's rVV10 has our DFT code's own fitted damping. RPBE has no dispersion. The periodic cell is neutral, with one guest, and the sheet free-standing, with no substrate, metal film or field. Energies are static, with no zero-point or thermal terms, and with collinear spin and no spin–orbit coupling.", "search": "The learned potential PET-MAD-S 1.6 proposed the structures: it dropped the atom on up to ten spots of each face (or of one, where they're alike) and put it at 16 random places in the sheet, all within 3.1 Å of the defect's middle, and relaxed 8 ways through, of which 2 had their minima relaxed in DFT. The minima and tops given here were then relaxed in r²SCAN+rVV10, with every atom free and the cell fixed, the tops by a climbing elastic band. The atom was also dropped into the widest channel in r²SCAN+rVV10 itself. The path is the lowest over all those hops, which may be joined through copies by symmetry. Hops that looked far lower than the highest weren't climbed. No path was tried on which the atom stays behind in place of one of the sheet's, so a lower route may exist.", "lab_check": "The barriers are unchecked, as we found no measured one for a metal's passage through a known opening. Against related measurements, mostly on supported sheets or bulk crystals, r²SCAN+rVV10 missed two of our marks. Taking a top under the free atom's energy plus 0.3 eV as passable, it gave 4 of 5 reported outcomes (3 of them inferred with DFT's help), but not the only one that was blocked, Au at bilayer silica. For K on graphene it gave a binding 46% (0.46 eV) stronger, and a height just over 7% lower, than those on graphite, against marks of 25% and 7%. It met our marks on 6 bond lengths in graphene's holes (1.2% off on average; 4 are EXAFS fits of N-doped carbon powders) and on adatoms' sites and magnetism (5 of 6 right, but not Co's site).", "known_errors": "The search can miss a lower path or minimum. A second one, with other random starts and twice the effort, moved 5 of 58 random cases' barriers by over 0.1 eV: one down by 0.4 eV (53%), and four up by 8 to 14%. Another learned potential led DFT to a barrier over 0.1 eV lower in 2 of 27 (by 4 to 5%), and to such a deeper minimum in 1 of 28 (by 7% of its binding). Cells about twice as large moved 10 barriers by 0.05 eV on average (1.5% of their mean, but 45% of the smallest), and their binding energies by up to 7%, though the cases that depend most on the k-mesh weren't among them. In 4 cases VASP, on the same structures, differed by up to 0.02 eV in the barrier (at most 8%) and up to 0.13 eV in the binding energy (29% of that one).", "definitions": "A minimum counts if the guest has pulled none of the sheet's atoms from its place and lies within 3.9 Å of the defect's axis, or else only where no other was found. A landing is the lowest such one that an atom dropped from that side relaxed into, which can lie within the sheet, or at which the proposed paths stopped at over 0.5 Å from the middle on that side, if the way from there has the same top. A barrier is the path's top over that landing, so it leaves out the energy to get away again afterwards. The binding energy is the free atom's and the empty sheet's, less that of the deepest minimum that counts, which needn't lie on the path. A height is over the sheet's middle plane, as that lies about the atom. The solid metal is hcp Zr.", "empty_sheet": {"cell": "B33N35H6", "unstrained_lattice_constant_A": 2.499, "faces_are_alike": true, "widest_straight_channel_radius_to_the_nuclei_A": 1.78, "buckling_A": 1.79, "cell_moment_muB": {"r²SCAN+rVV10": 0.0, "HSE06+rVV10": 0.0, "rev-vdW-DF2": 0.0, "RPBE": 0.0}, "highest_filled_and_lowest_empty_level_from_the_upper_vacuum_eV": {"r²SCAN+rVV10": [-5.99, -0.99], "HSE06+rVV10": [-6.55, -1.15]}, "about": "This is the lowest form that was found from starts near the plain cut. One whose atoms have hopped to other sites could be lower.", "largest_move_as_the_opening_relaxed_A": 1.51}, "free_atom_moment_muB": {"r²SCAN+rVV10": 4.0, "HSE06+rVV10": 4.0, "rev-vdW-DF2": 2.0, "RPBE": 2.0}, "outcome": "In r²SCAN+rVV10 the cell's moment is 4 μB at the upper landing and 2 at the top, so the barrier assumes that the spin changes freely on the way.", "energies": {"barrier_from_above_eV": {"r²SCAN+rVV10": 1.06, "HSE06+rVV10": 1.12, "rev-vdW-DF2": 0.8, "RPBE": 1.13}, "binding_energy_eV": {"r²SCAN+rVV10": 1.08, "HSE06+rVV10": 1.17, "rev-vdW-DF2": 1.18, "RPBE": 0.56}, "top_over_the_free_atom_eV": {"r²SCAN+rVV10": -0.02, "HSE06+rVV10": -0.05, "rev-vdW-DF2": -0.37, "RPBE": 0.57}, "deepest_minimum_over_the_solid_metal_eV": {"r²SCAN+rVV10": 4.88}, "top_over_the_solid_metal_eV": {"r²SCAN+rVV10": 5.94}, "deepest_minimum_over_an_adatom_on_the_perfect_sheet_eV": {"r²SCAN+rVV10": -0.07, "HSE06+rVV10": -0.06, "rev-vdW-DF2": -0.09, "RPBE": -0.1}, "top_over_an_adatom_on_the_perfect_sheet_eV": {"r²SCAN+rVV10": 0.99, "HSE06+rVV10": 1.06, "rev-vdW-DF2": 0.72, "RPBE": 1.03}}, "agreement": {"barrier_from_above": "The 4 functionals span 0.33 eV (31% of r²SCAN+rVV10's value), and agree on the sign.", "binding_energy": "The 4 functionals span 0.62 eV (57% of r²SCAN+rVV10's value), and agree on the sign.", "top_over_the_free_atom": "The 4 functionals span 0.94 eV, and differ in sign."}, "rates": {"about": "log₁₀ of the passages a second of an atom at the upper landing, by Arrhenius's law with an assumed, and not calculated, attempt frequency of 10¹³ per second. It leaves out getting away on the far side, and the atom's leaving by easier ways.", "at_100_C": {"r²SCAN+rVV10": -1.3, "HSE06+rVV10": -2.1, "rev-vdW-DF2": 2.2, "RPBE": -2.3, "spread_in_decades": 4.5}, "at_400_C": {"r²SCAN+rVV10": 5.1, "HSE06+rVV10": 4.6, "rev-vdW-DF2": 7.0, "RPBE": 4.5, "spread_in_decades": 2.5}}, "landing_from_above": {"height_A": 2.13, "nearest_neighbours_A": {"N": [2.5, 2.54], "B": [2.57, 2.6, 2.68]}, "guest_hirshfeld_moment_muB": 3.08, "guest_bader_charge_e": 0.39, "largest_move_of_a_sheet_atom_A": 0.23, "cell_moment_muB": {"r²SCAN+rVV10": 4.0, "HSE06+rVV10": 4.0, "rev-vdW-DF2": 4.0, "RPBE": 4.0}, "highest_filled_and_lowest_empty_level_from_the_upper_vacuum_eV": {"r²SCAN+rVV10": [-3.15, -2.08], "HSE06+rVV10": [-3.44, -2.09]}}, "top_of_the_path": {"height_A": 0.11, "nearest_neighbours_A": {"H": [2.22, 2.25], "N": [2.33, 2.42, 2.59, 2.63], "B": [2.65]}, "guest_hirshfeld_moment_muB": 1.51, "guest_bader_charge_e": 0.61, "largest_move_of_a_sheet_atom_A": 0.87, "cell_moment_muB": {"r²SCAN+rVV10": 2.0, "HSE06+rVV10": 2.0, "rev-vdW-DF2": 2.0, "RPBE": 2.0}, "highest_filled_and_lowest_empty_level_from_the_upper_vacuum_eV": {"r²SCAN+rVV10": [-2.71, -1.69], "HSE06+rVV10": [-2.74, -1.41]}, "energy_of_bending_the_sheet_alone_eV": 1.56}, "path": {"about": "From above to below, in r²SCAN+rVV10. Energies count from the landing from above, and the images' include the smearing's entropy.", "steps": [{"minimum_eV": 0.0, "height_A": 2.13, "nearest_neighbours_A": {"N": [2.5, 2.54], "B": [2.57, 2.6, 2.68]}}, {"hop": "climbed", "top_eV": 0.27, "images_height_A": [2.13, 2.29, 2.12, 2.11, 2.13, 1.89, 1.77], "images_eV": [0.0, 0.18, 0.1, 0.11, 0.27, 0.12, 0.07], "images_cell_moment_muB": [4.0, 4.0, 4.0, 4.0, 4.0, 4.0, 4.0], "its_dips_relaxed": [{"minimum_eV": 0.08, "height_A": 2.09, "nearest_neighbours_A": {"N": [2.51, 2.58, 2.66], "B": [2.56, 2.57, 2.68]}}]}, {"minimum_eV": 0.07, "height_A": 1.77, "nearest_neighbours_A": {"N": [2.42, 2.42], "B": [2.62, 2.63]}}, {"hop": "climbed", "top_eV": 0.95, "images_height_A": [1.77, 1.76, 1.43, 0.68, 0.16], "images_eV": [0.07, 0.12, 0.52, 0.95, 0.72], "images_cell_moment_muB": [4.0, 4.0, 4.0, 2.0, 2.0]}, {"minimum_eV": 0.72, "height_A": 0.16, "nearest_neighbours_A": {"H": [2.29, 2.29, 2.35, 2.35], "N": [2.4, 2.4, 2.66]}}, {"hop": "climbed", "top_eV": 1.06, "images_height_A": [0.16, 0.18, -0.12, -0.02, 0.11, -0.16], "images_eV": [0.72, 0.88, 1.06, 0.93, 1.06, 0.72], "images_cell_moment_muB": [2.0, 2.0, 2.0, 2.0, 2.0, 2.0], "its_dips_relaxed": [{"minimum_eV": 0.93, "height_A": -0.01, "nearest_neighbours_A": {"H": [2.27, 2.28, 2.28, 2.29], "N": [2.34, 2.35]}}]}, {"minimum_eV": 0.72, "height_A": -0.16, "nearest_neighbours_A": {"H": [2.29, 2.29, 2.35, 2.35], "N": [2.4, 2.4, 2.66]}}, {"hop": "climbed", "top_eV": 0.95, "images_height_A": [-0.16, -0.68, -1.37, -1.74, -1.77], "images_eV": [0.72, 0.95, 0.57, 0.11, 0.07], "images_cell_moment_muB": [2.0, 2.0, 4.0, 4.0, 4.0]}, {"minimum_eV": 0.07, "height_A": -1.77, "nearest_neighbours_A": {"N": [2.42, 2.42], "B": [2.62, 2.63]}}, {"hop": "a copy of another by symmetry", "top_eV": 0.27, "images_height_A": [-1.77, -1.89, -2.13, -2.11, -2.12, -2.29, -2.13], "images_eV": [0.07, 0.12, 0.27, 0.11, 0.1, 0.18, 0.0], "images_cell_moment_muB": [4.0, 4.0, 4.0, 4.0, 4.0, 4.0, 4.0], "its_dips_relaxed": [{"minimum_eV": 0.08, "height_A": -2.09, "nearest_neighbours_A": {"N": [2.51, 2.58, 2.66], "B": [2.56, 2.57, 2.68]}}]}, {"minimum_eV": 0.0, "height_A": -2.13, "nearest_neighbours_A": {"N": [2.5, 2.54], "B": [2.57, 2.6, 2.68]}}], "crosses_this_far_from_the_axis_A": 0.4, "higher_paths_tops_eV": [1.3]}, "structures": {"about": "Cartesian positions in Å, from r²SCAN+rVV10, of the guest and of 24 of the sheet's atoms about its way.", "cell": [[14.996, 0.0, 0.0], [-7.498, 12.987, 0.0], [0.0, 0.0, 14.0]], "empty": ["B -2.49 2.89 -0.25", "N -1.26 2.27 -0.64", "B 1.25 -3.62 0.19", "N 1.32 -2.20 0.01", "N 2.57 -0.04 -0.01", "B 0.00 2.96 -0.64", "N 1.26 2.33 -0.90", "N 0.00 4.36 -0.31", "B 2.54 -1.47 0.00", "B 3.76 0.72 -0.18", "B 2.51 2.92 -0.52", "N 3.74 2.17 -0.34", "B -3.75 0.71 0.24", "N -2.59 -0.04 0.63", "N -3.72 2.15 -0.01", "B -1.27 -3.64 0.52", "B -2.57 -1.48 0.64", "N -1.39 -2.25 0.89", "H -0.58 -1.79 1.28", "H -1.76 0.47 0.88", "H -1.28 1.29 -0.89", "H 1.27 1.40 -1.28", "H 1.71 0.46 0.17", "H 0.46 -1.71 -0.17"], "landing_from_above": ["Zr -0.82 3.27 1.78", "B -2.50 2.87 -0.12", "N -1.23 2.24 -0.50", "B 1.25 -3.61 0.22", "N 1.32 -2.19 0.06", "N 2.56 -0.03 -0.02", "B 0.03 2.94 -0.65", "N 1.28 2.34 -1.00", "N 0.01 4.35 -0.32", "B 2.53 -1.46 0.01", "B 3.76 0.73 -0.22", "B 2.53 2.93 -0.59", "N 3.75 2.17 -0.40", "B -3.77 0.70 0.29", "N -2.62 -0.05 0.72", "N -3.73 2.13 0.05", "B -1.28 -3.64 0.55", "B -2.58 -1.49 0.69", "N -1.40 -2.26 0.95", "H -0.61 -1.81 1.37", "H -1.82 0.45 1.09", "H -1.25 1.25 -0.67", "H 1.30 1.38 -1.34", "H 1.72 0.47 0.20", "H 0.45 -1.70 -0.07"], "top_of_the_path": ["Zr -0.06 0.47 0.00", "B -2.49 2.90 -0.37", "N -1.26 2.27 -0.86", "B 1.28 -3.65 0.43", "N 1.36 -2.23 0.45", "N 2.52 -0.02 0.25", "B 0.00 3.01 -0.76", "N 1.25 2.28 -0.92", "N 0.01 4.38 -0.40", "B 2.54 -1.47 0.27", "B 3.73 0.71 -0.07", "B 2.50 2.90 -0.47", "N 3.72 2.15 -0.26", "B -3.73 0.71 0.09", "N -2.54 -0.02 0.52", "N -3.71 2.15 -0.14", "B -1.27 -3.64 0.59", "B -2.57 -1.47 0.56", "N -1.42 -2.24 0.96", "H -0.77 -1.79 1.60", "H -1.94 0.46 1.23", "H -1.34 1.57 -1.63", "H 1.30 1.52 -1.62", "H 1.92 0.43 1.01", "H 0.45 -1.82 0.42"]}, "run_times": ["relaxation with r²SCAN+rVV10 in our DFT code (2 atoms): 4 s on 8 vCPUs (AMD EPYC).", "starting structures, relaxed by the learned potential PET-MAD-S 1.6 (74 atoms): 88 s on 4 vCPUs (AMD EPYC).", "r²SCAN+rVV10 relaxations in our DFT code, with searches for lower electronic states, 20 runs (74 to 75 atoms): 35 to 2,411 s each on 16 vCPUs (AMD EPYC, AMD EPYC 9755, Intel Xeon).", "a search for resting places and paths, by the learned potential PET-MAD-S 1.6 (75 atoms): 1,782 s on 8 vCPUs (Intel Xeon).", "r²SCAN+rVV10 climbing elastic band in our DFT code, with a search for lower electronic states at its top, 5 runs (75 atoms): 593 to 2,109 s each on 16 vCPUs (AMD EPYC, AMD EPYC 9755, Intel Xeon).", "single points in our DFT code, with searches for lower electronic states, by r²SCAN+rVV10, rev-vdW-DF2, RPBE, 4 runs (1 to 75 atoms): 43 to 298 s each on 16 vCPUs (AMD EPYC, Intel Xeon).", "HSE06+rVV10 single point in our DFT code, started from r²SCAN+rVV10's, with searches for lower electronic states, 2 runs (75 atoms): 31 to 42 s each on one H100.", "single points in our DFT code, with searches for lower electronic states, by r²SCAN+rVV10 (74 atoms): 55 s on 16 vCPUs (Intel Xeon).", "HSE06+rVV10 single point in our DFT code, started from r²SCAN+rVV10's, with searches for lower electronic states, 2 runs (1 to 74 atoms): 24 to 25 s each on one H200.", "r²SCAN+rVV10 single points of the free atom in our DFT code, from 2 starts of its spin, with searches for lower electronic states (1 atoms): 140 s on 8 vCPUs (AMD EPYC).", "rev-vdW-DF2 single points of the free atom in our DFT code, from 2 starts of its spin, with searches for lower electronic states (1 atoms): 121 s on 8 vCPUs (AMD EPYC).", "RPBE single points of the free atom in our DFT code, from 2 starts of its spin, with searches for lower electronic states (1 atoms): 100 s on 8 vCPUs (AMD EPYC).", "HSE06+rVV10 single points of the free atom in our DFT code, from 2 starts of its spin, with searches for lower electronic states (1 atoms): 246 s on 8 vCPUs (AMD EPYC).", "r²SCAN+rVV10 relaxation of the solid metal in our DFT code (2 atoms): 12 s on 8 vCPUs (AMD EPYC)."]}